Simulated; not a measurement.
{"formula": "NaScGe2Cl8", "space_group": "P-1", "property": "band gap", "method": {"name": "HSE06, without phonons or spin–orbit coupling, but for the values that name the coupling", "program": "dft", "known_error": "In our tests on 31 oxides and halides of Zn, Cd, Ga, In, Ge, Sn or Sb, HSE06's gap was nearly always narrower than the measured one, by 0.55 eV on average."}, "notes": ["Coordinates of k are in the reciprocal axes of the conventional cell."], "values": {"band_gap_eV": 3.99, "gap_type": "indirect", "valence_top_at": "zone-boundary point k = (0, 0.5, 0)", "conduction_bottom_at": "zone-boundary point k = (−0.5, 0.5, 0.5)", "least_direct_gap_eV": 4.04, "least_direct_gap_at": "zone-boundary point k = (0.5, 0, −0.5)", "band_gap_with_spin_orbit_eV": 3.99}, "structure": {"cell": {"a": 5.895, "b": 6.716, "c": 7.819, "alpha": 92.37, "beta": 93.9, "gamma": 92.91}, "sites": [["Na", "1a", 0, 0, 0], ["Sc", "1b", 0, 0, 0.5], ["Ge", "2i", 0.4789, 0.5671, 0.2539], ["Cl", "2i", 0.2156, 0.1756, 0.2912], ["Cl", "2i", 0.2113, 0.6894, 0.4563], ["Cl", "2i", 0.2866, 0.1084, 0.7467], ["Cl", "2i", 0.2601, 0.6506, 0.0166]], "relaxed_in": "r²SCAN+rVV10", "starting_structure": "a calculated one from the Alexandria database"}, "ground_state": {"method": "r²SCAN+rVV10", "program": "dft", "energy_above_hull_meV_per_atom": 41, "band_gap_eV": 3.14, "magnetic_order": "none"}, "notes_on_the_results": {"notes": ["Spin–orbit coupling doesn't change the gap in r²SCAN on this structure, and so is taken not to change HSE06's."]}, "run_times": {"this_property": ["HSE06 single point with band energies (12 atoms, 20 k-points, bands at 9 k-points): 25 s on 16 vCPUs (Intel Xeon).", "r²SCAN single point (12 atoms, 32 k-points): 11 s on 4 vCPUs (Intel Xeon).", "r²SCAN single point (12 atoms, 126 k-points): 9 s on 16 vCPUs (Intel Xeon).", "r²SCAN single point with band energies, 2 runs (12 atoms, 32 k-points): 8 s (bands at 82 k-points) and 13 s (bands at 132 k-points) on 16 vCPUs (Intel Xeon).", "r²SCAN+SOC single point with band energies (12 atoms, 32 k-points, with a search for the band edges over many further k-points): 18 s on 16 vCPUs (Intel Xeon).", "Together these used 20 vCPU-minutes.", "Of these, the runs added for a study of the band edges with spin–orbit coupling (methods run: r²SCAN, r²SCAN+SOC) used 14 vCPU-minutes.", "A calculation may also rest on runs that weren't added for it."]}}